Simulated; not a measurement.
{"step": "SiH2I2* → SiH2I* + I*", "covered_by": "Br*, 10 in the cell, or 6.5 a nm²", "face": "NbSi₂(10-12)", "about": "Part of a network of reactions for the thermal atomic layer deposition of NbSi2 on itself. The slab was cut from the crystal at rev-vdW-DF2's lattice (a = 4.810, c = 6.607 Å), and is 7.6 Å thick, with its lowest 52% of atoms held and Si outermost. In rev-vdW-DF2 it had the lowest surface energy, by only 1 to 3%, of 24 endings of 6 low-index faces that aren't polar, each in its smallest cell, at chemical potentials midway between those of the film's equilibria with its two neighbouring solids. In rev-vdW-DF2's tests of this slab with Cl, CO and an adatom, a finer k-mesh than the energies' moved an energy of adsorption by up to 0.006 eV (0.5%), a wider cell (where the site was the same) by 0.01 eV (1.0%), and more held layers by 0.03 eV (2.5%), where the percentages are of those energies' mean size.", "method": "Plane-wave PAW DFT in our DFT code. rev-vdW-DF2 made the structures and vibrations, from starts that learned potentials proposed, and r²SCAN+rVV10, optB88-vdW and RPBE are single points on those structures. optB88-vdW is close kin to rev-vdW-DF2, so their agreement shows little. RPBE has no dispersion, so it binds large fragments too weakly, to the slab and to each other. A star marks what is adsorbed. Energies are electronic, with no zero-point energy unless they say so. PET-MAD ran with D3 dispersion. The slab is Nb27Si60, with its lowest 45 atoms held, in a cell of 1.53 nm² by 25 Å, with a dipole correction. Its k-mesh is 2×2 shifted for structures and 3×3 shifted for energies, which are extrapolated from a Gaussian smearing of 0.2 eV. Each energy had a search for lower electronic states. rev-vdW-DF2's also tested for a magnet, and the other methods have spin only where it found one. In a bond or a structure the slab's atoms are marked (s) and the layer's (l), and z is from the slab's highest atom under the layer alone. Atoms count as bonded within 1.22 times the sum of their covalent radii plus 0.1 Å, and hollows of different stacking aren't told apart. Wavenumbers are with the slab held still, so by the reduced mass the stretch of a bond to one of its atoms is too low, by up to about half where that atom is much the lighter. The layer is held still too, so the stretch of a heavy atom's bond to one of its light atoms can be several times too low. The layer's copies are spectators, and whatever the equation names is added to them. Every structure has that same count, which stay whole on the slab but are arranged anew, and its energy is taken against the layer alone, as its own search arranged it, which needn't be the lowest way. What is added can squeeze the spectators into the rest of a small cell, which can cost more than on a wide face at this coverage. Only a metal atom that is added, bare or in a complex, may bond to spectators, and not if one of its ligands is their like. Any other bond to one counts as another species, and so as another step. Whether such a layer would form, or last at a process's temperature, isn't tested here. Each reactant and product is at its lowest found, in a cell of its own with the whole layer. But SiH2I2* was sought by landing the free molecule, so a lower form may lie behind a barrier. A path may pass through such a form, and the values still count from the given one.", "the_layer_alone_in_rev-vdW-DF2": {"copies_by_their_bonds": {"Br to 1 Nb and 1 Si": 6, "Br to 1 Si": 3, "Br to 1 Nb and 2 Si": 1}, "it_rebuilds_the_face": "It moves atoms of the slab by up to about 1.2 Å."}, "search": "The learned potential PET-MAD began 18 scans and 40 guesses with the bonds half made, tried tops in 80 further arrangements of the spectators, and refined the lowest. DFT tried 2 of its lowest paths, and a lower one may exist. Moves between sites, of the spectators too, are taken to be faster than the step.", "known_errors": ["Against 15 barriers of small molecules on Ru, Rh, Ir and NiAl, derived from measurements (three are those of functionals that match molecular beams, one of them RPBE), the mean absolute error was 0.41 eV (46% of the mean size) in rev-vdW-DF2, 0.50 (55%) in r²SCAN+rVV10, 0.35 (39%) in optB88-vdW and 0.16 (18%) in RPBE. On average rev-vdW-DF2 put the 7 from the gas 0.56 eV (77%) too low, the 5 splittings on the surface 0.29 eV (31%) too low and the 3 recombinations 0.28 eV (22%) too high. In rev-vdW-DF2, 29 differences between them of over 0.2 eV (0.87 on average) were 58% off, and 86% had the right sign. So rev-vdW-DF2 missed our pass mark (0.2 eV and 25%, with differences under 50% off and 85% right in sign). RPBE met it. Trends between faces are barely tested. No measured case had a halogen, a precursor or a large ligand, or was on Mo or a silicide.", "That check is of clean faces. Among spectators only two values were checked, water's binding among O on Ru and CO's barrier to burning among O on Rh (with 0.44 of a layer, against the measured 0.5), and the mean absolute error was 0.18 eV (20% of the mean size) in rev-vdW-DF2, 0.33 (37%) in r²SCAN+rVV10, 0.18 (21%) in optB88-vdW and 0.27 (30%) in RPBE. These are too few for a pass.", "A lower arrangement may exist. A fragment that is no step's reactant has seldom had such a start.", "Of 161 random states and tops on covered faces, a search twice as long from another seed found one lower by over 0.1 eV for 29 (18%), by 1.12 eV at most, and only a higher one for 25. It found one for 1 of the 2 that had none.", "In 14 random cases with no spin in the narrower cells, VASP's r²SCAN+rVV10 gave the saddles' heights over their two ends within 0.008 eV of this program's on average (1.0% of their mean size), and 0.04 eV at worst."], "outcome": "The top is a saddle that was converged on DFT's forces, with a negative curvature along its mode. DFT relaxations from its two sides gave the structures before and after it. Those could stop at 0.05 eV/Å, so either may be a shelf and no true minimum.", "top_above_the_reactants_eV": {"covered": {"rev-vdW-DF2": 1.56, "r²SCAN+rVV10": 1.82, "optB88-vdW": 1.69, "RPBE": 2.53, "range": "0.97 eV, 51% of their mean size (0.26 eV without RPBE)"}, "clean": {"rev-vdW-DF2": 0.02, "r²SCAN+rVV10": 0.0, "optB88-vdW": 0.02, "RPBE": 0.06}}, "top_above_the_free_molecule_eV": {"covered": {"rev-vdW-DF2": 1.1, "r²SCAN+rVV10": 1.33, "optB88-vdW": 1.09, "RPBE": 2.82, "range": "1.73 eV, 109% of their mean size (0.24 eV without RPBE)", "signs": "agree"}, "clean": {"rev-vdW-DF2": -1.55, "r²SCAN+rVV10": -1.6, "optB88-vdW": -1.48, "RPBE": -0.3}}, "top_above_the_products_eV": {"covered": {"rev-vdW-DF2": 1.2, "r²SCAN+rVV10": 1.31, "optB88-vdW": 1.36, "RPBE": 1.32, "range": "0.16 eV, 12% of their mean size (0.16 eV without RPBE)"}, "clean": {"rev-vdW-DF2": 0.84, "r²SCAN+rVV10": 0.86, "optB88-vdW": 0.71, "RPBE": 0.87}}, "reaction_energy_eV": {"covered": {"rev-vdW-DF2": 0.36, "r²SCAN+rVV10": 0.51, "optB88-vdW": 0.34, "RPBE": 1.21, "range": "0.87 eV, 144% of their mean size (0.17 eV without RPBE)", "signs": "agree"}, "clean": {"rev-vdW-DF2": -0.83, "r²SCAN+rVV10": -0.85, "optB88-vdW": -0.69, "RPBE": -0.81}}, "rise_of_the_top_from_the_clean_face_eV": {"rev-vdW-DF2": 2.65, "r²SCAN+rVV10": 2.93, "optB88-vdW": 2.57, "RPBE": 3.13, "range": "0.56 eV, 20% of their mean size (0.36 eV without RPBE)", "signs": "agree"}, "entrance": "PET-MAD pressed the molecule through the layer onto the slab and lifted it off in several ways, and DFT relaxed only the highest point of the lowest one or two, with the height of its centre held and springs that keep its bonds from stretching far, which can raise it. A point whose layer then moved by over 0.8 Å is passed over, so the easiest way in may be lower. It lay 4.0 Å from the slab, and at 0.78 eV against the free molecule in rev-vdW-DF2. It was still 1.1 Å above the layer there, so that energy probably comes from bending the molecule or rearranging the layer, which weren't told apart. It may be a real cost of getting ready to bind, or may be the search's. The layer moved by up to 0.4 Å in that relaxation, so a point further in may lie higher.", "rates": {"about": "By transition-state theory, at kT/h over the highest in free energy of the top and the two sides, with no tunnelling, diffusion or count of equivalent paths. Where two fragments meet, a constant is per site, and is to be multiplied by both coverages. The adsorbate's atoms vibrate harmonically on a rigid slab, with imaginary modes and those under 50 cm⁻¹ raised to that, which understates the entropy of what is loosely bound. They leave out the layer's own vibrations and the entropy of its arrangements.", "°C": [200, 300, 400], "forward": {"rev-vdW-DF2_zero_point_change_to_the_top_eV": -0.04, "rev-vdW-DF2_prefactor_over_the_top_at_300_°C_per_s": "7.9e+11", "log10_rate_constant_per_s": {"rev-vdW-DF2": [-4.2, -1.4, 0.6], "r²SCAN+rVV10": [-7.1, -3.8, -1.4], "optB88-vdW": [-5.7, -2.6, -0.5], "RPBE": [-14.6, -10.0, -6.7], "range": [10.4, 8.6, 7.3], "range_without_RPBE": [2.9, 2.4, 2.0]}}, "backward": {"rev-vdW-DF2_zero_point_change_to_the_top_eV": -0.03, "rev-vdW-DF2_prefactor_over_the_top_at_300_°C_per_s": "1.8e+12", "log10_rate_constant_per_s": {"rev-vdW-DF2": [-0.2, 2.0, 3.5], "r²SCAN+rVV10": [-1.4, 1.0, 2.7], "optB88-vdW": [-1.9, 0.6, 2.3], "RPBE": [-1.6, 0.9, 2.6], "range": [1.7, 1.4, 1.2], "range_without_RPBE": [1.7, 1.4, 1.2]}}, "from_the_gas": {"about": "Of an ideal gas that is trapped at every collision, and then either leaves or takes this step, on 15 sites a nm². It assumes a free way to where the path begins, which may be a ready hole in the layer, so the real chance may be orders of magnitude lower.", "collisions_per_site_and_s_at_10_Pa": [4800.0, 4400.0, 4000.0], "log10_chance_per_collision_if_the_way_in_is_free": {"rev-vdW-DF2": [-17.0, -14.8, -13.3], "r²SCAN+rVV10": [-19.5, -16.9, -15.0], "optB88-vdW": [-16.9, -14.7, -13.2], "RPBE": [-35.4, -30.0, -26.2], "range": [18.5, 15.3, 13.0], "range_without_RPBE": [2.6, 2.2, 1.8]}}}, "in_rev-vdW-DF2": {"apart": {"SiH2I2*": "it lies clear of the slab", "I*": "I to 1 Nb and 1 Si", "SiH2I*": "Si to 1 Si"}, "along_the_path": {"before": {"eV_against_the_top_on_the_structures_mesh": -0.18, "parting_I1–Si2_Å": 2.51, "bonded": "Si to 1 Nb and 2 Si; H to 1 Nb; I to 1 Si"}, "top": {"eV_against_the_top_on_the_structures_mesh": 0.0, "parting_I1–Si2_Å": 2.97, "bonded": "I to 1 Si; Si to 1 Nb and 1 Si; H to 1 Nb"}, "after": {"eV_against_the_top_on_the_structures_mesh": -0.11, "parting_I1–Si2_Å": 3.45, "bonded": "I to 1 Si; Si to 1 Nb and 1 Si; H to 1 Nb"}}, "at_the_top": {"bonds_to_the_slab_Å": {"I1–Si(s)": [2.69], "Si2–Si(s)": [2.4], "Si2–Nb(s)": [2.72], "H3–Nb(s)": [1.93]}, "own_bonds_Å": {"I1–Si2": 2.97, "Si2–H3": 1.63, "Si2–H4": 1.5, "Si2–I5": 2.45}, "bader_charge_e": -0.21, "bader_charges_e": {"I1": -0.34, "Si2": 1.72, "H3": -0.56, "H4": -0.59, "I5": -0.43}, "work_function_eV": {"the_layer_alone": 4.99, "with_it": 5.16}, "wavenumbers_cm-1": "73i 34 48 52 69 95 131 234 352 520 611 697 1288 1371 2074", "to_the_nearest_spectators_Å": ["H4–Br(l) 2.86", "I1–Br(l) 3.43", "I1–Br(l) 3.71"], "structure_Å": "I1 0.00 0.00 2.40; Si2 2.70 -0.53 1.29; H3 2.47 1.03 0.87; H4 2.06 -1.88 1.30; I5 3.92 -0.28 3.40; Si(s) 0.12 -0.37 -0.26; Nb(s) 2.45 0.84 -1.05; Si(s) 4.37 -0.88 -0.39; Br(l) 1.77 -4.61 2.11; Br(l) -3.17 -0.25 1.10; Br(l) -0.13 3.45 1.02"}}, "notes": ["SiH2I2* is bound differently on the clean face (I to 2 Nb and 1 Si; Si to 1 Si; I to 1 Nb), so the two faces' values are of unlike states.", "In RPBE the reactant lies above the free molecule at this structure, so barriers and rates from that state mean little there."], "doubts": ["Some of these results are doubtful; see the notes after them."], "notes_on_the_results": {"doubts": ["SiH2I2*, with the layer, moves an atom of the slab by about 1.22 Å, so it doesn't simply lie on the face as that was cut.", "In rev-vdW-DF2 3 of 5 starts of SiH2I2* on the clean face didn't stay as they were. The lowest of those became SiHI* + H* + I*, 0.62 eV below the given state, which may be short-lived.", "On PET-MAD 29 of 112 starts of SiH2I2* on the clean face broke up, so it may split as it lands. Its state is only the lowest that stayed whole.", "I*, with the layer, moves an atom of the slab by about 1.21 Å, so it doesn't simply lie on the face as that was cut.", "SiH2I*, with the layer, moves an atom of the slab by about 1.26 Å, so it doesn't simply lie on the face as that was cut.", "SiH2I* on the clean face is 0.26 eV higher in rev-vdW-DF2 in the lowest pose found with no bond past the usual limit.", "The top, with the layer, moves an atom of the slab by about 1.41 Å, so it doesn't simply lie on the face as that was cut.", "In rev-vdW-DF2 the minimum just after the top is shallow, and lies about 1.09 eV above the products' own states. The way on from there wasn't followed, so the barrier may be too low."]}, "run_times": ["a search for a fragment's layers with the learned potential PET-MAD (109 atoms): 3,248 s on 16 vCPUs (AMD EPYC).", "anneals by molecular dynamics, and relaxations with a learned potential, and not DFT (97 atoms): 101 s on one shared H100.", "relaxations with a learned potential, and not DFT (97 atoms): 2 s on one shared H100.", "rev-vdW-DF2 relaxation of a slab in our DFT code, 5 runs (97 atoms): 84 to 143 s each on 16 vCPUs (AMD EPYC).", "rev-vdW-DF2 single point on a slab in our DFT code, with a search for lower electronic states, 3 runs (97 to 102 atoms): 35 to 435 s each on 16 vCPUs (AMD EPYC, Intel Xeon).", "a search for a fragment's poses with the learned potential PET-MAD (92 atoms): 843 s on 16 vCPUs (AMD EPYC).", "a search for a step's saddles with the learned potential PET-MAD, 2 runs (92 to 102 atoms): 706 to 1,729 s each on 16 vCPUs (AMD EPYC).", "a search for a fragment's poses among spectators with the learned potential PET-MAD (102 atoms): 1,249 s on 16 vCPUs (AMD EPYC).", "rev-vdW-DF2 search for a saddle and its ends in our DFT code, with the learned potential PET-MAD choosing the steps (102 atoms): 1,944 s on 16 vCPUs (AMD EPYC).", "r²SCAN+rVV10 single point on a slab in our DFT code, with a search for lower electronic states, 2 runs (97 to 102 atoms): 127 to 182 s each on 16 vCPUs (AMD EPYC).", "optB88-vdW single point on a slab in our DFT code, with a search for lower electronic states, 2 runs (97 to 102 atoms): 50 to 77 s each on 16 vCPUs (AMD EPYC).", "RPBE single point on a slab in our DFT code, with a search for lower electronic states, 2 runs (97 to 102 atoms): 42 to 109 s each on 16 vCPUs (AMD EPYC, Intel Xeon).", "rev-vdW-DF2 force constants of an adsorbate by finite differences in our DFT code (102 atoms): 1,065 s on 16 vCPUs (Intel Xeon)."]}